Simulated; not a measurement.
{"formula": "Cu2ZnSiTe2Se2", "space_group": "Fmm2", "property": "Pockels effect", "method": {"name": "r²SCAN perturbation theory for χ⁽²⁾, the Raman tensors, the Born charges and the vibrations at Γ, in a clamped cell at 0 K and at low optical frequency", "program": "The DFT code, with our own scripts for combining those by Veithen, Gonze and Ghosez's formula", "known_error": "The error of these figures isn't known, since our tests against measurement counted no such run."}, "notes": ["Copper's filled 3d levels lie too high in r²SCAN, which often makes the gap far too narrow, so the electrons' response may be several times too large.", "The values leave out spin–orbit coupling.", "The remaining notes are on the crystal's structure and ground state.", "r²SCAN puts Cu's and Ag's filled d levels too high, so such a compound's gap is typically 0.6 to 1.1 eV too narrow, and can close."], "caution": "Some of these results are doubtful; see the notes after them.", "values": {"largest_r_pm_per_V": null, "largest_n3r_pm_per_V": null, "largest_n3r_over_the_permittivity_along_the_field_pm_per_V": null}, "structure": {"cell": {"a": 8.094, "b": 8.215, "c": 11.456}, "sites": [["Cu", "8b", 0.25, 0.25, 0], ["Zn", "4a", 0, 0, 0.2297], ["Si", "4a", 0, 0, 0.7298], ["Te", "8c", 0, 0.2421, 0.8653], ["Se", "8d", 0.2351, 0, 0.6103]], "relaxed_in": "r²SCAN", "starting_structure": "a calculated one from the Open Quantum Materials Database"}, "ground_state": {"method": "r²SCAN", "program": "dft", "energy_above_hull_meV_per_atom": 48, "magnetic_order": "none"}, "notes_on_the_results": {"notes": ["This run failed a check, so its figures are only in these notes, as calculated, and aren't given as values. In r²SCAN the least direct gap is only 0.45 eV, under our limit of 0.7 eV, below which a response of third order depends strongly on the gap, and may not be converged.", "The electrons' response keeps r²SCAN's own gap, which is about 0.4 eV on its k-mesh, though a mesh can miss the band edges. The cell is clamped, as above its acoustic resonances, so the part that a piezoelectric strain adds is left out.", "r in pm/V, with its electrons' and its ions' parts in brackets, and x, y and z along a, b and c: r₄₂ = −6.65 (−6.19, −0.45), r₂₃ = −5.80 (−6.40, +0.60), r₃₃ = −2.61 (−2.84, +0.23), r₁₃ = +1.35 (+0.51, +0.84), r₅₁ = −0.54 (+0.47, −1.01), and symmetry gives the rest.", "The largest coefficient for any polarisation of the light and direction of the field is 7.93 pm/V, for light polarised at θ = 50° from z and φ = 90° from x, and a field at θ = 56° from z and φ = 90° from x. The clamped permittivity along that field is 11.9.", "Of that coefficient, taken as positive, the electrons give +7.81 pm/V and the ions +0.12. The ions' largest parts come from the vibrations at 191 cm⁻¹ (+0.56 pm/V, with its kinetic energy 55% on Se and 41% on Cu), 180 cm⁻¹ (+0.32 pm/V, with 64% on Se and 32% on Te) and 194 cm⁻¹ (−0.25 pm/V, with 47% on Se, 36% on Zn and 16% on Te).", "The electrons' refractive index n at low frequency is 3.092 for light polarised along a, 3.157 along b and 3.208 along c. A field E changes the refractive index n by −n³rE/2.", "The product n³r reaches 255 pm/V, for about the same light and field as r.", "The ratio of n³r to the clamped permittivity along the field reaches 21.4 pm/V, for about the same light and field as r."]}, "run_times": {"this_property": ["r²SCAN DFPT Raman tensors and χ⁽²⁾ with their ground state (8 atoms, 4×4×4 k-mesh, 9×9×9 k-mesh for the density and further k-points of its own for the field's response): 12 min on 16 vCPUs (AMD EPYC).", "r²SCAN DFPT Γ-point phonons, permittivity and Born charges with their ground state (8 atoms, 200 k-points, further k-points of its own for the field's response): 2.0 min on 16 vCPUs (AMD EPYC).", "Together these used 3.7 vCPU-hours."]}}